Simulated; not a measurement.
{"formula": "HgVSeS", "space_group": "R3m", "property": "band gap", "method": {"name": "HSE06, without phonons or spin–orbit coupling", "program": "dft", "known_error": "In our tests HSE06 left no gap in two magnets that are measured to have one of about 1 eV or more."}, "notes": ["The calculation keeps the crystal's symmetry, so it could miss a gap that needs orbitals or charges to order, or atoms to pair.", "The remaining notes are on the crystal's structure and ground state.", "Without a U, r²SCAN+rVV10 can turn an insulating sulfide or selenide with moments into a metal, as r²SCAN did GaV₄S₈ in our tests, though most such metals had no gap in HSE06 either.", "r²SCAN+rVV10 can give a metal moments that are too large, or that the real one lacks, and can choose the wrong order."], "caution": "The crystal's structure or ground state is in some doubt; see the notes after the results.", "values": {"band_gap_eV": 0.0}, "structure": {"cell": {"a": 3.241, "c": 27.488}, "sites": [["Hg", "3a", 0, 0, 0], ["V", "3a", 0, 0, 0.1742], ["Se", "3a", 0, 0, 0.448], ["S", "3a", 0, 0, 0.5594]], "relaxed_in": "r²SCAN+rVV10", "starting_structure": "a calculated one from the Alexandria database"}, "ground_state": {"method": "r²SCAN+rVV10", "program": "dft", "energy_above_hull_meV_per_atom": 113, "band_gap_eV": 0.0, "band_gap_with_spin_orbit_eV": 0.0, "magnetic_order": "ferromagnetic", "kind_of_order_is_decided_in_this_method": false}, "notes_on_the_results": {"notes": ["Neither spin has a gap at the Fermi level in HSE06.", "The remaining notes are on the crystal's structure and ground state.", "The crystal's relaxation moved far from the starting structure.", "The crystal's relaxation began in space group Cm with 4 atoms in the primitive cell, and ended within 0.03 Å of the higher symmetry of space group R3m.", "The magnetic order is undecided, since the lowest states are too close to rank with confidence."]}, "run_times": {"this_property": ["HSE06 single point with band energies, 2 runs (4 atoms, 189 k-points, bands at 17 k-points, spin-polarised): 49 s to 1.8 min each on 16 vCPUs.", "PBEsol+U single point, 2 runs (4 atoms, 50 k-points, spin-polarised): 7 s each on 4 vCPUs (Intel Xeon).", "PBEsol+U search for the lowest filling of the orbitals (4 atoms, 50 k-points, spin-polarised, light settings): 28 s on 4 vCPUs (Intel Xeon).", "Together these used 44 vCPU-minutes."]}}